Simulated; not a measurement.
{"what": "Modifying a surface, as before an etch: added I, on bare Al(100)", "coverage": "12 I atoms in the cell, which is 9.4 per nm², or 3/4 for each (1×1) cell of the unreconstructed face", "series": "The coverage changes, through 1, 4, 8, 12 and 16 in the cell.", "method": "Plane-wave PAW DFT in our DFT code, with a smooth cutoff centred on 570 eV, a Γ-centred 3×3 mesh, a dipole correction, and Gaussian smearing of 0.2 eV, extrapolated to zero. Slabs and gases were relaxed in r²SCAN+rVV10. RPBE and rev-vdW-DF2 are single points on the r²SCAN+rVV10 structures and lattice, and of those only rev-vdW-DF2 has dispersion. The cell keeps the untreated lattice, so a modified layer can be strained. Energies have no zero-point, thermal or spin–orbit terms, and none is a barrier. Each slab's energy had a search for lower electronic states, spin-polarised ones included. Each gas is the lowest of a few shapes, in each functional's own lowest spin, which needn't be the measured ground state.", "starting_surface": "Al₈₀, over 127.3 Å². The slab was cut from the bulk crystal, with 5 atomic layers. The lowest 2 are held at the bulk's places.", "search": "Basin hopping with short anneals, on the learned potentials PET-MAD-XS and PET-MAD-S (1.6), which have no spin, tried 16,767 structures, with the added atoms on the surface, in its bonds and beneath it. From the lowest, 400 more were tried on another learned potential. In at least one round the lowest there didn't count, as part of its layer had come off or stood too high. The lowest structures at a lower coverage (repeated at other sites), at a neighbouring coverage (after a further search) and with other added elements were also tried here, first on a learned potential. The surface's own atoms could move, but none was added or lost. A structure didn't count if a molecule had come off, if two like added atoms had bonded, if one lay among the held atoms, or if it stood over 6 Å above the starting top. DFT calculated 20 of them and relaxed 8, with PET-MAD-S choosing the optimiser's steps. DFT ranked them without spin, apart from the few that had a search for lower states. The lowest in this cell needn't be the real surface's form, nor one that it can reach.", "known_errors": "This kind's check against measurements passed for structures, and missed for energies and levels. In r²SCAN+rVV10, 25 bond lengths of adatoms on metals, Si and Ge were off by a mean 1.3% (0.03 Å), and the commonest site was right in all 30 layers, though for I on Ni(100) the lowest structure was a rebuilt one, and not the measured overlayer. It overbound H, O, Cl and I on metals by a mean 12% of the bond to the free atom (0.41 eV in 14 cases, against a mark of 8%), and by 28% in the four with a halogen. On those 14, rev-vdW-DF2 erred by 12% and RPBE by 5%. They take the lowest calculated coverage, which can be below the measured one. In r²SCAN+rVV10, eight changes of a work function, ionisation energy or electron affinity were off by a mean 38% (0.51 eV, against a mark of 25%), and 11 of 12 measured signs were right. The largest error was 87% (2.6 eV), for O on diamond, where the search found a rebuilt layer that the real surface needn't have. Against nine measured enthalpies of reactions among main-group gases, the bare electronic energies were off by a mean 2% (0.16 eV) in r²SCAN+rVV10, 8% in RPBE, 5% in rev-vdW-DF2 and 2% in HSE06. Against four of tungsten's fluorides, which also lack spin–orbit coupling, r²SCAN+rVV10 overbound by a mean 7% (0.9 eV). Removal energies haven't been checked against measurements, and aren't etch rates. They can jump by several eV between coverages, with how well the hole heals. Of about 1,600 whose remaining atoms another calculation also reached, a fifth were over 10% lower with the rest in its lowest known form. RPBE's removal energies can be far below the others'. In one test each on Si, TiN and HfO₂, relaxing the slabs in RPBE at its own volume raised them by 1, 5 and 19% (up to 0.65 eV), which closed under a fifth of that difference. A second search, twice as hard and from another seed, ended over 0.05 eV a cell above or below the first in 3 of 78 plain overlayers, and in 33 of 76 rebuilt layers. Those 33 differed by a median 3% of the mean reaction energy (0.04 eV), and four by over 10%. On the same structures and one k-point, VASP differed from our DFT code by a mean 0.7% in both 173 reaction energies (0.01 eV) and 100 removal energies (0.03 eV). Lower structures can still have been missed. A rebuilt layer's shift of levels depends on the structure that its search ended in, which all the methods share. In 76 such layers a second search moved it by a mean 22% (0.24 eV) in r²SCAN+rVV10, and by up to 2 eV, with a change of sign. It moved 78 plain overlayers' shifts by a mean 4%, and seven of those by 0.05 to 0.5 eV.", "lowest_structure_in_r²SCAN+rVV10": "Back bonds broken in the cell: 38. Added atoms that lie beneath a neighbour: 0. Atoms other than H, N, O, S and halogens that lie over 1.2 Å from the starting places that they best match: 6 Al (up to 6.1 Å; 6 lifted by over 1.5 Å, and at most 4.3). New bonds among the surface's own atoms: 8 Al–Al.", "reaction_energies_eV (negative is downhill)": [{"reaction": "1/2 I₂(g) → I(surface)", "mean_from_the_starting_surface": {"r²SCAN+rVV10": -1.45, "RPBE": -0.95, "rev-vdW-DF2": -1.35}, "methods_on_its_sign": "they agree", "mean_from_8_to_12_in_the_cell": {"r²SCAN+rVV10": -1.18, "RPBE": -0.69, "rev-vdW-DF2": -1.06}}, {"reaction": "I(g) → I(surface)", "mean_from_the_starting_surface": {"r²SCAN+rVV10": -2.5, "RPBE": -1.94, "rev-vdW-DF2": -2.47}, "methods_on_its_sign": "they agree"}, {"reaction": "HI(g) → I(surface) + 1/2 H₂(g)", "mean_from_the_starting_surface": {"r²SCAN+rVV10": -1.4, "RPBE": -0.91, "rev-vdW-DF2": -1.34}, "methods_on_its_sign": "they agree"}], "taking_off_an_atom": {"about": "The energy to take one atom of the surface into the gas, alone or with ligands from within 5 Å. PET-MAD-S ranked up to 12 unlike atoms that have enough within that reach, mostly with only their own and the nearest others, and DFT relaxed what the easiest of those left behind. That had no further search, so each value is an upper bound on its reaction's energy in this cell. A lone atom was taken from a modified site. Bonds and moves are net changes, since a like atom can drop into the hole. Only these products were tried.", "from_this_surface": [{"leaves_as": "AlI₂(g)", "its_unpaired_electrons_in_r²SCAN+rVV10": 1, "energy_eV": {"r²SCAN+rVV10": 2.52, "RPBE": 1.17, "rev-vdW-DF2": 2.27}, "methods_on_the_sign": "they agree", "bonds_cut": {"Al–I": 1, "Al–Al": 1}, "net_bonds_gained_by_the_rest": {"Al–Al": -1}, "its_ligands": "It had 2 of its 2 ligands already.", "atoms_tried": 4, "largest_move_of_the_rest_Å": 0.88}, {"leaves_as": "AlI(g)", "its_unpaired_electrons_in_r²SCAN+rVV10": 0, "energy_eV": {"r²SCAN+rVV10": 2.32, "RPBE": 1.33, "rev-vdW-DF2": 1.85}, "methods_on_the_sign": "they agree", "bonds_cut": {"Al–I": 2, "Al–Al": 1}, "net_bonds_gained_by_the_rest": {"Al–I": 1}, "its_ligands": "It had 1 of its 1 ligand already.", "atoms_tried": 3, "largest_move_of_the_rest_Å": 1.85}, {"leaves_as": "AlI₃(g)", "its_unpaired_electrons_in_r²SCAN+rVV10": 0, "energy_eV": {"r²SCAN+rVV10": 1.73, "RPBE": 0.19, "rev-vdW-DF2": 1.59}, "methods_on_the_sign": "they agree", "bonds_cut": {"Al–Al": 1, "Al–I": 1}, "net_bonds_gained_by_the_rest": {"Al–I": -1}, "its_ligands": "It had 3 of its 3 ligands already.", "atoms_tried": 3, "largest_move_of_the_rest_Å": 1.09}], "from_the_starting_surface": [{"leaves_as": "Al(g)", "its_unpaired_electrons_in_r²SCAN+rVV10": 1, "energy_eV": {"r²SCAN+rVV10": 4.15, "RPBE": 3.53, "rev-vdW-DF2": 3.69}, "methods_on_the_sign": "they agree", "bonds_cut": {"Al–Al": 8}, "atoms_tried": 1, "largest_move_of_the_rest_Å": 0.09}]}, "the_modified_layer": {"about": "All in r²SCAN+rVV10, as means over each group. For the surface's own atoms, two numbers are the values before and after the modification. Bonds are judged by distance. A back bond joins two of the starting surface's atoms, other than H and terminal groups, and counts as broken once it's 25% longer or another atom has gone into it. ICOHP (more negative for a stronger covalent bond, and not a bond energy) and the bond order ICOBI come from our DFT code's own, still provisional projection, and compare only between bonds of the same elements. Bader's charges are left out where their basins are in doubt. Löwdin's depend on the projection, and show only trends.", "added_atoms": [{"atoms": "8 I, bonded to 2 Al", "height_over_those_Å": 1.46, "Bader_charge_e": -0.74, "Löwdin_charge_e": 0.08, "I–Al": {"length_Å": 2.728, "range_Å": [2.63, 3.02], "ICOHP_eV": -3.62, "ICOBI": 0.6}}, {"atoms": "4 I, bonded to 1 Al", "height_over_those_Å": 0.96, "Bader_charge_e": -0.73, "Löwdin_charge_e": -0.16, "I–Al": {"length_Å": 2.513, "ICOHP_eV": -5.66, "ICOBI": 0.96}}], "lowest_and_highest_added_atom_over_the_starting_top_Å": [1.77, 5.32], "mean_distance_to_the_nearest_like_added_atom_Å": {"I": 3.94}, "the_surface's_atoms": [{"atoms": "8 Al, bonded to 1 I of the added atoms", "rise_Å": -0.13, "Bader_charge_e": [0.0, null], "change_of_Löwdin_charge_e": 0.04, "back_bonds_an_atom": {"before": 8.0, "kept": 6.5, "broken": 1.5, "new": {"Al": 0.5}}, "kept_back_bonds": {"to": "Al", "length_Å": [2.844, 2.793], "ICOHP_eV": [-1.94, -2.07], "ICOBI": [0.304, 0.328]}}, {"atoms": "4 lifted Al, bonded to 3 I of the added atoms", "rise_Å": 3.37, "Bader_charge_e": [0.0, 1.59], "change_of_Löwdin_charge_e": 0.25, "back_bonds_an_atom": {"before": 8.0, "kept": 1.0, "broken": 7.0, "new": {"Al": 0.5}}, "kept_back_bonds": {"to": "Al", "length_Å": [2.821, 2.744], "ICOHP_eV": [-2.57, -2.67], "ICOBI": [0.39, 0.431]}}], "broken_back_bonds_in_the_cell": 38}, "levels_eV": {"work_function_before_and_after": {"r²SCAN+rVV10": [4.42, 5.09], "RPBE": [4.24, 4.91], "rev-vdW-DF2": [4.44, 5.15]}, "its_change": {"r²SCAN+rVV10": 0.67, "RPBE": 0.67, "rev-vdW-DF2": 0.71}}, "other_structures": {"others_that_r²SCAN+rVV10_relaxed_to_within_0.01_to_0.2_eV_a_cell": 4}, "structure": {"about": "Relaxed in r²SCAN+rVV10, in Cartesian Å, and without its 48 deepest atoms.", "cell": [[11.281, 0.0, 0.0], [0.0, 11.281, 0.0], [0.0, 0.0, 27.0]], "added": ["I 2.02 1.50 15.38", "I 7.65 7.13 15.38", "I 11.20 5.15 15.23", "I 5.56 10.79 15.23", "I 3.55 7.17 15.16", "I 9.19 1.52 15.16", "I 3.31 4.30 12.34", "I 8.95 9.93 12.33", "I 6.55 2.19 12.29", "I 0.91 7.83 12.29", "I 3.00 0.11 11.82", "I 8.64 5.75 11.82"], "others": ["Al 5.78 8.45 14.35", "Al 0.14 2.81 14.34", "Al 3.42 6.92 12.51", "Al 9.06 1.27 12.51", "Al 5.59 8.38 11.73", "Al 11.23 2.74 11.73", "Al 7.07 9.86 9.98", "Al 1.43 4.22 9.98", "Al 7.04 7.02 9.96", "Al 1.40 1.38 9.96", "Al 4.29 9.92 9.94", "Al 9.93 4.28 9.94", "Al 9.86 1.46 9.88", "Al 4.22 7.10 9.88", "Al 7.08 1.37 9.81", "Al 1.44 7.01 9.81", "Al 8.47 8.44 8.05", "Al 2.83 2.80 8.05", "Al 0.01 11.24 8.03", "Al 5.65 5.60 8.03", "Al 5.63 2.80 8.01", "Al 11.27 8.44 8.01", "Al 8.55 11.19 8.00", "Al 2.90 5.55 8.00", "Al 8.45 2.89 7.99", "Al 2.81 8.53 7.99", "Al 2.81 0.01 7.98", "Al 8.45 5.65 7.98", "Al 5.60 11.26 7.98", "Al 11.24 5.62 7.98", "Al 5.64 8.47 7.88", "Al 0.00 2.83 7.88"]}, "run_times": ["r²SCAN+rVV10 relaxation of the starting surface in our DFT code, with other functionals' single points (80 atoms): 483 s on 16 vCPUs (AMD EPYC).", "r²SCAN+rVV10 relaxations of a gas in our DFT code, with other functionals' single points, 8 runs (1 to 4 atoms): 29 to 2,811 s each on 8 vCPUs (AMD EPYC, Intel Xeon).", "relaxations with the treatment undone, on the learned potential PET-MAD-S (1.6): 20 s on 32 vCPUs (AMD EPYC 9755).", "r²SCAN+rVV10 relaxations of the surfaces that products leave behind, in our DFT code, with other functionals' single points, 2 runs (79 to 90 atoms): 446 to 2,287 s each on 32 vCPUs (AMD EPYC 9755, Intel Xeon).", "basin hopping on the learned potentials PET-MAD-XS and PET-MAD-S (1.6), 3 runs (92 atoms): 1,962 to 4,203 s each on 16 vCPUs (AMD EPYC, Intel Xeon).", "random changes to structures, with no calculation, 2 runs: 5 s each on 4 vCPUs (AMD EPYC).", "relaxations with a learned potential, and not DFT, 6 runs (92 atoms): 2 to 19 s each on one shared H100.", "r²SCAN+rVV10 relaxations of a coverage's candidates in our DFT code, with other functionals' single points (92 atoms): 1,467 s on 32 vCPUs (AMD EPYC).", "a look for atoms to remove, on the learned potential PET-MAD-S (1.6): 76 s on 32 vCPUs (AMD EPYC 9755)."]}